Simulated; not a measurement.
{"formula": "Y3MnGa3Ge2", "space_group": "P-62m", "property": "Bader charges", "method": {"name": "r²SCAN, with Bader's analysis of the density", "program": "our DFT code", "known_error": "In our tests on over 100 crystals, our DFT code's and VASP's mean charges of an element differed by 0.01 e in the median, and by about 0.3 e at most, in perchlorates, where our DFT code's match a calculation with all the electrons."}, "notes": ["A Bader charge is not an oxidation state: in a salt it's usually smaller, and in an alloy it also counts how the atoms share the space.", "Our own script averages the atoms' charges, and gives any maximum of the density on a bond between two like atoms of a non-metal or metalloid to those atoms.", "Electrons between the atoms, as in an electride, count as an atom's unless the density has a maximum there.", "The remaining notes are on the crystal's structure and ground state.", "r²SCAN can give a metal moments that are too large, or that the real one lacks, and can choose the wrong order."], "structure": {"cell": {"a": 7.027, "c": 4.158}, "sites": [["Y", "3f", 0.4131, 0, 0], ["Mn", "1a", 0, 0, 0], ["Ga", "3g", 0.7645, 0, 0.5], ["Ge", "2d", "1/3", "2/3", 0.5]], "relaxed_in": "r²SCAN", "starting_structure": "a calculated one from the Alexandria database"}, "values": {"mean_charges_e": {"Y": 1.57, "Mn": -0.18, "Ga": -0.48, "Ge": -1.54}, "mean_basin_volumes_Å3": {"Y": 16.0, "Mn": 16.7, "Ga": 20.3, "Ge": 26.1}}, "ground_state": {"method": "r²SCAN", "program": "our DFT code", "energy_above_hull_meV_per_atom": 61, "magnetic_order": "antiferromagnetic"}, "run_times": {"this_property": ["Our DFT code, r²SCAN single point with Bader charges (18 atoms, 294 k-points, spin-polarised): 40 s on 16 vCPUs (AMD EPYC)."]}}